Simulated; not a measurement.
{"formula": "Ba2TmNbO6", "space_group": "Fm-3m", "property": "point defect", "of": {"defect": "Mg on Tm's site"}, "method": {"name": "HSE06 supercell at one k-point, with the atoms held where r²SCAN left them after a search in PBEsol, and corrected for its size", "program": "VASP 6.6.1, with our DFT code for the band gap and the permittivities, and pydefect 0.10.1 for the correction"}, "notes": ["Only the nearest neighbours are listed, so longer bonds may be left out.", "In such a compound of Nb, HSE06's gap may be too wide as well as too narrow, and the levels' depths err with it.", "The remaining notes are on the crystal's structure and ground state.", "Tm is calculated as trivalent, with its 4f electrons held in the core, so their moment and levels are left out. Its PAW file is pslibrary's, regenerated with an added f projector that was set by agreement with VASP.", "Tm's empty 4f level may really lie below the conduction band, and narrow the gap.", "The gap in r²SCAN is usually too narrow, unless a real 4f level lies inside it."], "caution": "Some of these results are doubtful; see the notes after them.", "structure": {"cell": {"a": 8.396}, "sites": [["Ba", "8c", 0.25, 0.25, 0.25], ["Tm", "4a", 0, 0, 0], ["Nb", "4b", 0.5, 0.5, 0.5], ["O", "24e", 0.2622, 0, 0]], "relaxed_in": "r²SCAN", "starting_structure": "a calculated one from the Materials Project"}, "values": {"host_band_gap_eV": 4.5, "stable_charges": null, "transition_levels": [{"charges": "+2/-1", "above_valence_band_eV": null, "below_conduction_band_eV": null}]}, "ground_state": {"method": "r²SCAN", "program": "our DFT code", "energy_above_hull_meV_per_atom": 0, "magnetic_order_without_4f_moments": "none"}, "notes_on_the_results": {"notes": ["Charges from +3 to −1 were calculated, in a supercell of 60 atoms whose images lie 10.3 Å apart. There, at one mean-value k-point, away from Γ, VASP relaxed 17 defect structures with PBEsol, and then, with r²SCAN, the best at each charge that the defect held. A relaxation stops, often at its first step in the second functional, once it is predicted to gain under 4 meV more in the first or 8 meV in the second, and that gain is counted. One that runs out of steps may have up to 50 meV left. The size correction (after Kumagai and Oba) uses a static permittivity of 45.", "VASP then ran HSE06 on four of the defect's structures and on the perfect cell, with the atoms held. Those are the states that were stable in r²SCAN or might become so, and the hybrid hasn't tested any other charge. The valence-band top is the perfect cell's highest level, moved by r²SCAN's step from its k-point to the true top, and the gap of 4.5 eV is HSE06's by our DFT code. The 4f electrons of Tm are held in the core, so any band edge, level or trapping that they would bring is left out.", "The study in r²SCAN has these doubts. The closed shell at a charge of +1 came out unstable beside a stable open one, from whose structure it wasn't started. So a lower form or spin of it may have been missed, and its energy and levels aren't settled. The hybrid ran only on its structures, so a level beside a charge of +1 isn't settled here either.", "As the Fermi level rises through the gap, the defect's charge seems to go from +2 to −1. (+2/−1) isn't settled, and came out 0.92 eV above the valence-band top and 3.57 eV below the conduction-band bottom. It takes more than one electron at once (negative U), and there the charge +1 lies 0.02 eV higher and 0 lies 0.36 eV higher.", "Counting from the valence-band top, the study from r²SCAN's energies, in the same gap, has (+2/−1) at 0.85 eV. Not all of that study's levels are settled.", "At a charge of −1, it has 6 O at 2.16 Å, where Tm had 6 O at 2.20 Å. At a charge of +2, with one unpaired electron and 87% of the atoms' spin on two O, it has 6 O at 1.94 to 2.23 Å, where Tm had 6 O at 2.20 Å, and lies 0.4 Å off the site, and one O atom has moved 1.6 Å off its site, and two O have formed a bond of 1.39 Å.", "At a charge of +2, HSE06 leaves a force of 2.6 eV/Å, net of any in the perfect cell, on an atom, so that state might gain up to some tenths of an eV by relaxing.", "Another form of this crystal is 1 meV per atom lower, so this one may be unstable to a distortion that this supercell can't hold."], "on_the_method": {"known_error": "Only two deep acceptors' levels were checked, which were 0.06 and 0.13 eV deeper than measured."}}, "run_times": {"this_property": ["Our DFT code, r²SCAN single point (10 atoms, 4×4×4 k-mesh): 6 s on 4 vCPUs (AMD EPYC).", "Our DFT code, HSE06 single point (10 atoms, 4×4×4 k-mesh): 11 s on 16 vCPUs (AMD EPYC).", "Our DFT code, r²SCAN single point with band energies (10 atoms, 5×5×5 k-mesh, bands at 4 k-points): 5 s on 4 vCPUs (AMD EPYC).", "Our DFT code, r²SCAN DFPT Γ-point phonons, permittivity and Born charges with their ground state (10 atoms, 4×4×4 k-mesh, 4×4×4 k-mesh for the field's response in a reduced basis, 8×8×8 k-mesh for the sum of the electric susceptibility): 3.4 min on 4 vCPUs (AMD EPYC).", "pydefect, finite-size charge corrections, 25 runs: 2 to 4 s each on 4 vCPUs (AMD EPYC), summing to 69 s.", "Its runs, timed or not, include those on the perfect crystal, and the semilocal search for the defect's structures."]}}